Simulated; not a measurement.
{"formula": "NdVO4", "space_group": "I4_1/amd", "property": "the electronic and static permittivities, Born charges and optical vibrations at Γ", "method": {"name": "the dielectric response, starting from the crystal as relaxed in revPBE+D3", "program": "our DFT code", "run_in": "revPBE+D3", "as_run": ["Our DFT code calculated the response to a field and the vibrations at Γ by perturbation theory in revPBE+D3, for the relaxed crystal."], "by_quantity": ["birefringence: revPBE+D3, of the electrons alone, at long wavelengths; in size", "refractive index: revPBE+D3, of the electrons alone, at long wavelengths"], "in_general": "Perturbation theory gives the electronic permittivity and, except in most magnets, the Born charges. Where it can't take the ground state's functional, another stands in. Harmonic vibrations give the ions' part. Against measurements, r²SCAN's electronic permittivity was typically 5% off (HSE06's 2%), at worst 31% high or 66% low, and the top frequency 3%. Across 120 crystals, r²SCAN's static permittivity was typically 4% off below 20, and 21% above. Our DFT code gives the electrons' response and force constants. A repeat uses VASP. Our own scripts take slopes where runs give only forces or Berry phases, impose symmetry and sum rules, find the modes, and apply Gonze and Lee's formulas.", "caveats": ["Our PAW files hold the 4f electrons of Nd in the core, as those of a trivalent ion, so its 4f moments and levels are left out unless a method treats that shell by name."]}, "notes": ["Our DFT code calculated the response to a field and the vibrations at Γ by perturbation theory in revPBE+D3, for the relaxed crystal."], "values": {"electronic_permittivity": 4.15, "static_permittivity": 11.5, "refractive_index": 2.038, "birefringence": 0.215, "lowest_optical_vibration_at_Γ_in_cm⁻¹": 68, "highest_vibration_at_Γ_without_the_longitudinal_shift_in_cm⁻¹": 876, "highest_vibration_at_Γ_with_the_longitudinal_shift_in_cm⁻¹": 927}, "structure": {"origin_choice": 2, "cell": {"a": 7.372, "c": 6.457}, "sites": [["Nd", "4a", 0, 0.75, 0.125], ["V", "4b", 0, 0.25, 0.375], ["O", "16h", 0, 0.0695, 0.2063]], "relaxed_in": "revPBE+D3", "starting_structure": "a measured one from the Crystallography Open Database"}, "notes_on_the_results": {"notes": ["Electronic permittivity ε∞, with the ions held: 3.86 in the plane of a and b and 4.75 along c, with a mean of 4.15. Well below the gap and above the vibrations, the mean gives a refractive index of 2.038, and the birefringence is 0.215, with the higher index for a field along c.", "Born charges in e, as means over directions: Nd +4.56 (principal values +4.28, +4.28 and +5.11), V +3.73 (principal values +3.25, +3.25 and +4.69), O −2.07 (principal values −3.96, −1.51 and −0.74).", "Static permittivity, with the ions free and the cell held: 9.91 in the plane of a and b and 14.6 along c, with a mean of 11.5. Of the 7.32 that the ions add to the mean, 2.72 comes from the vibration at 214 cm⁻¹ (kinetic energy 46% O, 42% Nd and 12% V), 2.59 from that at 163 cm⁻¹ (39% O, 35% Nd and 25% V) and 0.92 from that at 767 cm⁻¹ (67% O and 33% V). The polar vibrations' mean frequency, weighted by what each adds and taken over inverse squares, is 210 cm⁻¹.", "Optical vibrations at Γ, without the longitudinal shift, run from 68 to 876 cm⁻¹, and number 33. The lowest one's kinetic energy is 100% O, and the highest one's 100% O. With the field that a long polar wave brings, the highest frequency in any direction is 927 cm⁻¹, and that vibration's kinetic energy is 67% O and 33% V."]}, "run_times": {"this_calculation": ["Our DFT code, revPBE+D3 DFPT Γ-point phonons, permittivity and Born charges with their ground state (12 atoms, 5×5×5 k-mesh): 55 s on 16 vCPUs (AMD EPYC)."]}}